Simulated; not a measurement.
{"formula": "Nb2Co2AlSb", "space_group": "I-42d", "property": "electric field gradients and quadrupole couplings", "method": {"name": "r²SCAN", "program": "dft", "known_error": "In our tests on 74 crystals, 83 quadrupole couplings of various elements lay typically 10% from the measured ones, and within 25% four times in five, though small ones can be far off."}, "notes": ["The gradients are for atoms at rest. Vzz is the tensor's principal value of largest size. A coupling is the size of eQVzz/h, for the isotope's tabulated quadrupole moment Q (Stone, IAEA, INDC(NDS)-0833, 2021).", "Spin–orbit coupling is left out, which can move the gradients at and beside Sb. In our tests it moved some heavy elements' by next to nothing, and Bi's in Bi₂Se₃ by over half.", "The remaining notes are on the crystal's structure and ground state.", "r²SCAN puts the magnetic metals Cr, Fe and Co too low in energy beside many of their compounds, so one that has been made can seem unstable, most of all where that element is among its competing phases.", "In an intermetallic compound, boride, carbide or silicide of a transition metal, the gap in r²SCAN can be too wide as well as too narrow."], "caution": "Some of these results are doubtful; see the notes after them.", "values": {"sites": {"Nb": {"Vzz_1e21_V_per_m2": -2.99, "asymmetry": 0.89, "isotope": "93Nb", "quadrupole_coupling_size_MHz": 23.2, "highest_NQR_line_MHz": 3.6}, "Co": {"Vzz_1e21_V_per_m2": 3.24, "asymmetry": 0.94, "isotope": "59Co", "quadrupole_coupling_size_MHz": 32.9, "highest_NQR_line_MHz": 6.38}, "Al": {"Vzz_1e21_V_per_m2": -0.44, "asymmetry": 0.0, "isotope": "27Al", "quadrupole_coupling_size_MHz": 1.54, "highest_NQR_line_MHz": 0.463}, "Sb": {"Vzz_1e21_V_per_m2": 2.9, "asymmetry": 0.0, "Vzz_axis": "along c", "isotope": "121Sb", "quadrupole_coupling_size_MHz": 38.1, "highest_NQR_line_MHz": 11.4}}}, "structure": {"cell": {"a": 5.827, "c": 11.654}, "sites": [["Nb", "8c", 0, 0, 0.2434], ["Co", "8d", 0.2448, 0.25, 0.125], ["Al", "4a", 0, 0, 0], ["Sb", "4b", 0, 0, 0.5]], "relaxed_in": "r²SCAN", "starting_structure": "a calculated one from the Open Quantum Materials Database"}, "ground_state": {"method": "r²SCAN", "program": "dft", "energy_above_hull_meV_per_atom": 40, "magnetic_order": "none"}, "notes_on_the_results": {"notes": ["By Löwdin's projections, Sb's p orbital along the axis of Vzz holds 1.21 electrons, and the two across it 1.21 each on average. These counts move charge from anions to cations, so they compare only between sites with like neighbours, and to about 0.03 electron. In our tests an imbalance of under 0.2 electron followed the gradient poorly.", "Where the asymmetry is near 1, Vzz's sign and axis say little."]}, "run_times": {"this_property": ["r²SCAN single point with electric field gradients (12 atoms, 200 k-points): 18 s on 4 vCPUs (AMD EPYC).", "r²SCAN single point (12 atoms, 200 k-points): 23 s on 4 vCPUs (AMD EPYC).", "Together these used 2.7 vCPU-minutes."]}}